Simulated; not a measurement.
{"material": "amorphous Al₄₁Si₃₂Ba₂₇ oxynitride with 19% N", "nominal_atomic_percent": {"Al": 17.14, "Ba": 11.28, "N": 11.06, "O": 47.15, "Si": 13.37}, "how_its_cells_were_made": "The learned potential PET-MAD-S 1.6 cooled 6 melts of about 99 atoms (starting temperature 4000 to 4300 K) at 88 to 95 K/ps, with its pressure corrected to DFT's, to 45% of their starting temperature, and then to 300 K in a few ps. VASP, in r²SCAN+rVV10 without spin, then relaxed each glass's atoms and volume at 0 K. Springs kept the hot anions from pairing. So fast a quench leaves more disorder than a real glass has, and the composition may really crystallise or unmix.", "cells": 6, "density": {"method": "The volume that VASP's r²SCAN+rVV10 gave after the learned potential's quench.", "known_error": "It was 4% from the measured density (root mean square) in 45 oxide glasses and dense films.", "g_per_cm3": 3.73}, "thermal_conductivity": {"method": "Calculated by the harmonic theory of Allen and Feldman, in r²SCAN+rVV10 without spin, by our plane-wave PAW DFT code. That relaxed each cell's atoms again at its volume, to 0.003 eV/Å, and found its force constants by perturbation theory, at 500 eV and Γ. They were interpolated to 4×4×4 wavevectors, with the long-ranged forces of the Born charges. A mode's diffusivity sums its couplings to the others by the heat flux, and we gave that sum's delta function a Gaussian's standard deviation of 1.3 to 1.4 meV, which is four spacings of the lower half of the modes. The modes have Bose–Einstein statistics, and the structure is frozen at every temperature. Anharmonicity, the long free paths of sound waves, any electrons' heat and a film's interfaces are left out.", "known_error": "It usually reads low, and it failed its check on films. For about 55 bulk oxide glasses at room temperature, it gave a median 0.8 of the measured value, and 0.65 to 1.1 for eight in ten. About a quarter of those were measured as diffusivities, which we multiplied by our own heat capacities. For 19 oxide and nitride films the median was 0.8 too, but that range was 0.5 to 1.6, and it predicted the changes between one laboratory's films no better than assuming none. In–Zn and In–Ga–Zn oxides read 0.45 to 0.75, and no oxide of Hf or Zr could be checked. Other temperatures are nearly unchecked, and the cold values can be much lower still, as Si₃N₄'s was at 100 K.", "numerical_tests": "In tests on three to fourteen oxide cells each, other k-points, a higher cutoff or HSE06 moved the value at 300 K by under 2%. Twice the atoms moved Al₂O₃'s by 2%, and SiO₂'s by −1 ± 8%. VASP's force constants, with our own sum, agreed within 3% in two cells.", "at_300_k_w_per_m_k": 0.697, "its_standard_error_over_the_cells": 0.02, "by_cell_at_300_k_w_per_m_k": {"1": 0.682, "2": 0.702, "3": 0.684, "4": 0.641, "5": 0.71, "6": 0.765}, "thermal_diffusivity_at_300_k_mm2_per_s": 0.37, "by_temperature_w_per_m_k": {"100 K": 0.338, "150 K": 0.476, "200 K": 0.574, "250 K": 0.645, "300 K": 0.697, "400 K": 0.765, "500 K": 0.806, "600 K": 0.831}}, "minimum_thermal_conductivity": {"method": "Cahill and Pohl's formula, for comparison, with the speeds of sound from Voigt's averages of VASP's r²SCAN+rVV10 elastic constants. For those a learned potential proposed how the ions follow a strain.", "known_error": "For about 75 oxides and nitrides, the value at 300 K was a median 1.0 times the measured one, and 0.7 to 1.6 for eight in ten. Such cells' Young's moduli average about a fifth under the measured ones, so the speeds are probably a tenth low.", "longitudinal_and_transverse_speeds_km_per_s": [5.32, 2.97], "at_300_k_w_per_m_k": 0.93, "at_high_temperature_w_per_m_k": 1.0}, "thermodynamics": {"method": "Our harmonic sums over the same r²SCAN+rVV10 modes of our DFT code, at constant volume.", "known_error": "They weren't checked against measurements. They leave out anharmonicity, expansion, the glass transition and the configurational entropy.", "heat_capacity_j_per_g_k": {"100 K": 0.206, "150 K": 0.303, "200 K": 0.385, "250 K": 0.452, "300 K": 0.506, "400 K": 0.584, "500 K": 0.633, "600 K": 0.665}, "vibrational_entropy_at_300_k_j_per_k_and_mole_of_atoms": 17.7, "zero_point_energy_mev_per_atom": 85.9}, "vibrations": {"method": "Our sums over the same harmonic r²SCAN+rVV10 modes and Allen–Feldman diffusivities of our DFT code, with the cells pooled. A participation ratio is 1 where all atoms share a mode's energy equally.", "known_error": "They weren't checked against measurements. In four cells of various glasses, VASP's wavenumbers agreed within about 5 cm⁻¹ (root mean square). So small a cell describes the lowest band poorly, and overstates a localised mode's participation ratio.", "columns": ["per cent of the modes", "their mean diffusivity in mm²/s", "per cent of the conductivity at 300 K", "their mean participation ratio at Γ", "per cent of the infrared intensity at Γ, by the Born charges of every cell"], "by_wavenumber_per_cm": {"0 to 100": [10.5, 0.458, 19.4, 0.12, 1.4], "100 to 200": [13.6, 0.446, 23.4, 0.38, 3.4], "200 to 300": [12.9, 0.437, 20.3, 0.45, 3.1], "300 to 400": [12.6, 0.407, 16.5, 0.43, 6.4], "400 to 500": [10.5, 0.319, 9.4, 0.41, 7.9], "500 to 600": [7.6, 0.235, 4.2, 0.33, 7.2], "600 to 700": [7.7, 0.186, 2.7, 0.27, 10.0], "700 to 800": [7.0, 0.153, 1.6, 0.19, 14.3], "800 to 900": [5.9, 0.147, 1.0, 0.13, 18.2], "900 to 1000": [6.4, 0.166, 0.9, 0.13, 16.5], "1000 to 1100": [4.2, 0.149, 0.4, 0.09, 9.1], "1100 to 1200": [1.0, 0.052, 0.0, 0.02, 2.3], "1200 to 1300": [0.1, 0.027, 0.0, 0.02, 0.2]}}, "dielectric_response": {"method": "Perturbation theory in r²SCAN+rVV10 by our DFT code, on a shifted 2×2×2 mesh, with the ions' part from the harmonic modes at Γ. One soft mode can dominate that part in a cell, so these are medians over every cell.", "known_error": "These weren't themselves checked against measurements. In 356 oxide cells both constants were a median 2% above those of a method in VASP, whose static constant erred by about 25% against measured oxides. That one was 1.6 to 1.8 times too high for five of nine films with much La or Zr, and only 0.4 to 0.6 of the four highest measured constants, those of Nb₂O₅, SrTa₂O₆, LaLuO₃ and a bismuth borate.", "electronic_dielectric_constant": 2.99, "static_dielectric_constant": 9.68, "mean_born_charges_e": {"Al": 2.57, "Ba": 2.64, "N": -2.2, "O": -1.9, "Si": 3.01}}, "run_times": ["r²SCAN+rVV10 relaxation, perturbation theory with a field and Allen–Feldman sums in our DFT code, 6 runs (98 to 101 atoms): 428 to 541 s each on 16 vCPUs (AMD EPYC)."]}